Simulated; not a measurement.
{"formula": "PbMo2O5(SeO3)2", "space_group": "P-1", "property": "effective masses", "method": {"name": "r²SCAN+rVV10 without spin–orbit coupling or phonons, as the bare bands' conductivity masses, averaged over each edge's carriers at 300 K", "program": "The DFT code and BoltzTraP2 26.3.1"}, "notes": ["A carrier's mass is the harmonic mean over directions.", "The distance to the next band is the least at one k-point, among the states within 0.1 eV of the edge.", "Spin–orbit coupling on its heavy atoms can change the masses markedly.", "Coordinates of k are in the reciprocal axes of the conventional cell.", "The remaining notes are on the crystal's structure and ground state.", "The gap in r²SCAN+rVV10 is typically 20 to 30% too narrow, by our tests."], "caution": "Some of these results are doubtful; see the notes after them.", "values": {"electron_mass_mₑ": 5.6, "electron_masses_by_direction_mₑ": {"at 11° from b": 2.5, "at 12° from c": 9.4, "at 12° from the normal to the bc plane": 40}, "electron_mass_within_layers_mₑ": 4.0, "electron_density_of_states_mass_mₑ": 6.7, "effective_density_of_conduction_states_at_300_K_per_cm3": 4.3e+20, "conduction_bottom_at": "zone-boundary point k = (0, 0.5, 0)", "distance_to_the_next_conduction_band_eV": 0.09, "hole_mass_mₑ": 3.1, "hole_masses_by_direction_mₑ": {"at 2° from b": 1.6, "at 18° from [10−1]": 3.5, "at 16° from [1−11]": 16}, "hole_mass_within_layers_mₑ": 2.7, "hole_density_of_states_mass_mₑ": 4.3, "effective_density_of_valence_states_at_300_K_per_cm3": 2.2e+20, "valence_top_at": "zone-boundary point k = (0.5, 0, 0.5)", "distance_to_the_next_valence_band_eV": 0.24}, "structure": {"cell": {"a": 7.771, "b": 8.207, "c": 8.835, "alpha": 83.03, "beta": 64.94, "gamma": 66.02}, "sites": [["Pb", "2i", 0.0826, 0.2223, 0.4711], ["Mo", "2i", 0.2259, 0.9652, 0.0466], ["Mo", "2i", 0.2331, 0.3721, 0.8038], ["Se", "2i", 0.2545, 0.5534, 0.1451], ["Se", "2i", 0.2686, 0.767, 0.6843], ["O", "2i", 0.0966, 0.5218, 0.0675], ["O", "2i", 0.105, 0.9036, 0.8692], ["O", "2i", 0.1181, 0.7823, 0.1911], ["O", "2i", 0.1393, 0.6276, 0.7197], ["O", "2i", 0.167, 0.4921, 0.3409], ["O", "2i", 0.1862, 0.889, 0.5458], ["O", "2i", 0.2347, 0.1685, 0.9246], ["O", "2i", 0.2704, 0.0201, 0.2031], ["O", "2i", 0.2879, 0.2798, 0.6161], ["O", "2i", 0.4522, 0.7993, 0.9225], ["O", "2i", 0.4551, 0.3883, 0.7818]], "relaxed_in": "r²SCAN+rVV10", "starting_structure": "a measured one from the Crystallography Open Database"}, "ground_state": {"method": "r²SCAN+rVV10", "program": "dft", "energy_above_hull_meV_per_atom": 3, "magnetic_order": "none"}, "notes_on_the_results": {"on_the_method": {"known_error": "We have no test on bands as narrow as its electrons' and holes', whose masses depend strongly on the functional, and whose real carriers often hop as small polarons."}}, "run_times": {"this_property": ["r²SCAN+rVV10 single point with band energies, 6 runs (32 atoms, 3×3×3 k-mesh): from 10 s (bands at 1 k-point) to 56 s (bands at 320 k-points) on 16 vCPUs (AMD EPYC), summing to 4.0 min.", "BoltzTraP2, band interpolation and Boltzmann transport (32 atoms, 6 bands, 479 irreducible k-points): 5 s on 4 vCPUs (AMD EPYC).", "Together these used 64 vCPU-minutes."]}}